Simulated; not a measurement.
{"formula": "CdPaF6", "space_group": "Fm-3m", "property": "refractive index and optical absorption", "method": {"name": "r²SCAN by independent particles, moved to HSE06's gap, without excitons, local fields, phonons or spin–orbit coupling", "program": "dft", "known_error": "We have no test on magnets, and in our tests on 54 other crystals with direct gaps over 1.2 eV, it missed the refractive index measured below the gap by 3% on average."}, "notes": ["Spin–orbit coupling, which is left out, splits a partly filled f shell, and may change the gap and this spectrum markedly.", "The onsets share the error of HSE06's gap. We have no test on such magnets, and in our tests on four magnetic dioxides of actinides HSE06 missed the measured gap by 0.3 eV on average.", "The remaining notes are on the crystal's structure and ground state.", "Few compounds of Pa have been made, so a missing competing phase is likelier than usual.", "A partly filled 5f shell has several states in r²SCAN, and a calculation can end in one that is up to 0.1 eV per atom above the lowest, with another gap and another ranking of the magnetic orders.", "r²SCAN puts the filled 5f levels of protactinium too high and the empty ones too low, so the real gap may be much wider than r²SCAN's, as it was by 1.5 to 2 eV in our tests of three dioxides.", "With spin–orbit coupling a gap in r²SCAN is usually too narrow, so it needn't be nearer the real one than the gap without.", "r²SCAN can choose the wrong magnetic order, or give one to a crystal that really has none."], "caution": "Some of these results are doubtful; see the notes after them.", "structure": {"cell": {"a": 8.843}, "sites": [["Cd", "4a", 0, 0, 0], ["Pa", "4b", 0.5, 0.5, 0.5], ["F", "24e", 0.2513, 0, 0]], "relaxed_in": "r²SCAN", "starting_structure": "a calculated one from the Alexandria database"}, "values": {"refractive_index_at_long_wavelengths": 1.42, "electronic_permittivity": 2.01, "refractive_index_at_589_nm": 1.43, "abbe_number": 62, "onset_of_direct_absorption_at_1_per_μm_eV": 5.37, "onset_above_band_gap_eV": 2.54, "onset_of_direct_absorption_at_10_per_μm_eV": 5.46, "direct_absorption_at_589_nm_per_μm": 0, "efficiency_of_an_ideal_solar_cell_0.5_μm_thick_by_direct_absorption_percent": 0.0}, "ground_state": {"method": "r²SCAN", "program": "dft", "energy_above_hull_meV_per_atom": 75, "magnetic_order": "ferromagnetic", "kind_of_order_is_decided_in_this_method": false}, "notes_on_the_results": {"notes": ["Every transition is moved up by 1.46 eV, which makes the least direct gap 2.85 eV, as in HSE06. That is also its band gap, to within 0.02 eV.", "The transition across r²SCAN's least direct gap, at Γ, is forbidden or nearly so: its Kane energy 2|p|²/m is under 0.01 eV. No transition at that point up to 3.0 eV higher has a mean Kane energy of 1 eV.", "Direct absorption that is under 1 per μm, but can still matter in a thick piece, begins at the least direct gap of 2.85 eV.", "Up to 10 eV, the mean ε₂, smoothed by 0.1 eV, has peaks of 0.71 at 5.7 eV and 2.6 at 9.4 eV.", "Sunlight (AM1.5G) offers 2.9 mA/cm² above the band gap of 2.83 eV, of which a film 500 nm thick on a mirror, with no reflection at its front, absorbs 0.0. With only the radiative loss of a perfect absorber with that gap, a film's efficiency would be 0.0%. That is as uncertain as the absorption near the edge.", "The shift exceeds the gap that it corrects, so the strength of the absorption near the edge is uncertain. Where that absorption is strong, the index is uncertain too, even at long wavelengths. In a magnet one shift for all transitions is crude, and those within an ion's own shell, which colour many such crystals, are missing. With Pa, spin–orbit coupling could lower the edge by anything from almost nothing to about 1.2 eV, and no value from this spectrum is corrected for that. If p, d or f levels of Pa form a band edge, spin–orbit coupling mixes them, which can brighten a weak or forbidden transition, though not one that parity forbids. r²SCAN misplaces the f levels of Pa, so the transitions from or to them are unreliable.", "The remaining notes are on the crystal's structure and ground state.", "The ground state's moments on protactinium are the spins alone, without the orbital moments that spin–orbit coupling brings. The real moments on protactinium, and their order, may be quite different, or they may vanish.", "The magnetic order is undecided, since the lowest states are too close to rank with confidence."]}, "run_times": {"this_property": ["HSE06 single point with band energies, 2 runs (8 atoms, 4×4×4 k-mesh, bands at 2 k-points, spin-polarised): 40 to 51 s each on 16 vCPUs (Intel Xeon).", "PBEsol+U single point, 2 runs (8 atoms, 16 k-points, spin-polarised): 4 to 5 s each on 4 vCPUs (Intel Xeon).", "PBEsol+U search for the lowest filling of the orbitals (8 atoms, 16 k-points, spin-polarised, light settings): 9 s on 4 vCPUs (Intel Xeon).", "r²SCAN single point with independent-particle optics, 2 runs (8 atoms, 6×6×6 k-mesh, spin-polarised): 24 s (1 k-point for the optics, 25 empty bands) and 1.9 min (46 empty bands, k·p interpolation between the k-points) on 4 vCPUs (Intel Xeon).", "Together these used 35 vCPU-minutes."]}}